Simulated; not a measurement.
{"formula": "CH3NH3SnCl3", "space_group": "Pm", "property": "relaxed structure and formation energy", "method": {"name": "r²SCAN+rVV10", "program": "dft", "known_error": "On molecular and organic crystals with hydrogen in our tests, none with a Hubbard U, it put 14 formation energies 0.1 eV per atom below their measured enthalpies, and made volumes 5% too small, on average. Its competing phases and elements may have used any of our builds. Put on one zero, their energies agreed within 0.13 meV per atom in nine of ten, but about one magnetic run in fifty ended in another state."}, "notes": ["The values with spin–orbit coupling rest on a further run, with no atom moved. All the others leave it out.", "The hull is built from a list of measured and predicted phases of these elements, in the same method. Most of those were relaxed by a learned potential and then loosely by DFT, which in a few left the potential's cell as it was.", "The formation energy leaves out zero-point energy, which matters with so much hydrogen, and in our tests those of compounds rich in N–H bonds lay 0.06 to 0.19 eV per atom below their measured enthalpies.", "An organic compound can lie far above the hull and still keep, since its bonds change only over high barriers.", "A label such as H1 counts that element's sites, in the structure's order.", "Our list of phases has no other structure of this formula, so none was compared.", "The gap in r²SCAN+rVV10 is typically 20 to 30% too narrow, by our tests.", "With spin–orbit coupling a gap in r²SCAN+rVV10 is usually too narrow, so it needn't be nearer the real one than the gap without."], "caution": "Some of these results are doubtful; see the notes after them.", "values": {"formation_energy_eV_per_atom": -0.667, "energy_above_hull_meV_per_atom": 44, "cohesive_energy_eV_per_atom": 3.49, "band_gap_eV": 2.4, "gap_is_direct": true, "least_direct_gap_eV": 2.4, "density_g_per_cm3": 2.4, "volume_Å3_per_atom": 14.84, "magnetic_order": "none", "formation_energy_with_spin_orbit_eV_per_atom": -0.665, "band_gap_with_spin_orbit_eV": 2.2, "least_direct_gap_with_spin_orbit_eV": 2.23, "dimensions_of_bonding": 1, "is_polar": true, "nearest_neighbours_Å": {"N–H": 1.02, "H–C": 1.09, "H–Cl": 2.27, "Sn–Cl": 2.56}, "neighbours": {"N": "3 H (1 at 1.02 and 2 at 1.03 Å) and 1 C at 1.49 Å", "H1": "1 N at 1.02 Å, facing 1 Cl at 2.78 Å (N–H···Cl 117°)", "H2 and H4": "1 C at 1.09 Å", "H3": "1 N at 1.03 Å, facing 1 Cl at 2.27 Å (N–H···Cl 176°)", "Sn": "6 Cl (4 at 2.56 to 2.76 and 2 at 3.16 to 3.17 Å)", "C": "3 H at 1.09 Å and 1 N at 1.49 Å", "Cl1": "2 Sn at 2.76 Å (170° apart)", "Cl2": "2 H at 2.27 Å (bonded to other atoms) and 2 Sn at 2.59 and 3.17 Å (Sn–Cl–Sn 167°)", "Cl3": "2 Sn at 2.56 and 3.16 Å (178° apart)"}, "lowest_mixture_of_other_formulas": [{"formula": "NH4Cl", "space_group": "P-43m", "share_of_atoms": 0.5, "formation_energy_eV_per_atom": -0.706, "structure_is_from": "the Materials Project"}, {"formula": "SnCl2", "space_group": "Pnma", "share_of_atoms": 0.25, "formation_energy_eV_per_atom": -1.218, "structure_is_from": "the Materials Project"}, {"formula": "CH4", "space_group": "I-43m", "share_of_atoms": 0.208, "formation_energy_eV_per_atom": -0.258, "structure_is_from": "the Materials Project"}, {"formula": "C", "share_of_atoms": 0.042}], "energy_above_that_mixture_meV_per_atom": 44}, "structure": {"cell": {"a": 5.713, "b": 5.508, "c": 5.721, "beta": 98.62}, "sites": [["N", "1a", 0, 0, 0], ["H", "1a", -0.0405, 0, 0.8197], ["H", "1a", 0.8418, 0, 0.3081], ["H", "2c", 0.1023, 0.1515, 0.0473], ["H", "2c", 0.6823, 0.1624, 1.0657], ["Sn", "1b", 0.364, 0.5, 0.6018], ["C", "1a", 0.785, 0, 0.1182], ["Cl", "1a", 0.3388, 0, 0.5656], ["Cl", "1b", 0.3052, 0.5, 0.144], ["Cl", "1b", 0.9148, 0.5, 0.5916]], "relaxed_in": "r²SCAN+rVV10", "before_relaxation": {"source": "a calculated one from the Materials Project", "space_group": "Pm", "cell": {"a": 5.92, "b": 5.662, "c": 5.98, "beta": 90.11}, "sites": [["N", "1a", 0, 0, 0], ["H", "1a", 0.0234, 0, 0.8278], ["H", "1a", 0.7456, 0, 0.2474], ["H", "2c", 0.083, 0.1485, 0.0608], ["H", "2c", 0.6768, 0.1587, 0.9969], ["Sn", "1b", 0.2991, 0.5, 0.5428], ["C", "1a", 0.7569, 0, 0.0648], ["Cl", "1a", 0.2741, 0, 0.5256], ["Cl", "1b", 0.2718, 0.5, 0.1021], ["Cl", "1b", 0.8718, 0.5, 0.5877]]}}, "notes_on_the_results": {"notes": ["DFT reaches this structure both by itself and after a learned potential has taken the relaxation's first steps. No distortion of lower symmetry was looked for, except any that an order of spins or orbitals brings, so the crystal may be unstable against one.", "The crystal's relaxation moved far from the starting structure.", "Through its 6 Cl, Sn shares corners with 6 Sn (Sn–Cl–Sn 167 to 178°). That count leaves out N and C.", "The strongest bonds, judged by their lengths, form chains and separate CH₃NH₃ groups, and the shortest contact between those is H–Cl at 2.27 Å. Between atoms other than H it is Sn–Cl at 3.16 Å.", "The formation energy is relative to N₂ molecules, H₂ molecules, grey Sn, graphite and Cl₂ molecules.", "No moments survive from a start with parallel spins.", "The band gap is direct, at the zone-boundary point k = (0.5, 0.5, −0.5). Here k is in the reciprocal axes of the conventional cell."]}, "run_times": {"relaxation_and_ground_state": ["r²SCAN+rVV10 single point, 3 runs (12 atoms): from 8 s (36 k-points) to 16 s (48 k-points, spin-polarised) on 4 vCPUs (Intel Xeon), summing to 40 s.", "r²SCAN+rVV10 relaxation, 4 runs (12 atoms): from 6 s (48 k-points, 2 steps) to 20 s (200 k-points, 5 steps) on 16 vCPUs, summing to 53 s.", "r²SCAN+rVV10 relaxation, 2 runs (12 atoms, 36 k-points): 12 s (2 steps) and 12 s (4 steps) on 4 vCPUs (Intel Xeon).", "r²SCAN+rVV10 single point with band energies (12 atoms, 48 k-points, bands at 124 k-points): 7 s on 16 vCPUs (Intel Xeon).", "r²SCAN+rVV10 single point with band energies (12 atoms, 48 k-points, bands at 29 k-points): 14 s on 4 vCPUs (Intel Xeon).", "r²SCAN+rVV10+SOC single point with band energies, 2 runs (12 atoms, 36 k-points): 13 s (bands at 12 k-points) and 15 s (with a search for the band edges over many further k-points) on 16 vCPUs (Intel Xeon).", "Together these used 29 vCPU-minutes."]}}